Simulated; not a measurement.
{"material": "amorphous Si₆₀Y₂₃Zr₁₇ oxynitride with 29% N", "family": "silicate glasses and oxynitrides", "design": {"base": "Si", "second": "Y", "second_percent": 23, "third": "Zr", "third_percent": 17, "fourth": null, "fourth_percent": 0, "nitrogen": 29}, "nominal_atomic_percent": {"N": 18.04, "O": 44.17, "Si": 22.67, "Y": 8.69, "Zr": 6.42}, "method": "One cell of this glass, which learned potentials quenched from the melt and DFT then relaxed. One cell's values scatter about the glass's. Springs kept the hot anions from pairing. So fast a quench leaves more disorder than a real glass has, and the composition may really crystallise or unmix. VASP then calculated the cells in r²SCAN+rVV10 at one k-point, without spin. A cell counts as relaxed if no force is over 0.15 eV/Å. A learned potential proposes how the ions follow a strain or a field, and directions in which it slides are pinned. That can leave one cell's modulus a fifth too high. The moduli are Voigt's averages, an upper bound. Neighbours are counted within 1.32 times the cation's usual distance to its three nearest anions, and their means are over the cations. The mean bond length averages each kind of bond's median. The formation energy is from the elements' crystals and molecules, whose runs had their own cutoff and k-meshes, with no correction. The electrons' responses are plain r²SCAN's. The spectrum is of independent electrons on a finer mesh, with the empty bands raised by HSE06's shift. Tauc's line is fitted where α is 30,000 to 200,000 per cm, and no gap is given where it ends well below the cells' lowest transitions. The index is at 633 nm, from ε∞ in a finite field, with that spectrum's dispersion.", "check_against_measurements": {"summary": "Against measurements on dense films and bulk glasses of oxides and oxynitrides, this method's mean error, and its root-mean-square error in a change, were: density 1% low and 5% (45 cases); Young's modulus 18% low and 21% (29 cases); index 1% high and 3% (34 cases); dielectric constant κ 3% low and 37% (76 cases); Tauc gap 13% low and 23% (31 cases, and 1 with no value). Over amorphous materials of all sorts, they were 1% high and 2% for 50 bond lengths, and 1% high and 13% for 53 coordination numbers. No formation energy or thermal conductivity was compared.", "properties": {"density": {"bar": "met", "least_change_taken_as_resolved": "12%"}, "Young's modulus": {"bar": "missed, with an error in a change of 21% (23% among films), against a bar of 11% and 64% for predicting no change", "least_change_taken_as_resolved": "26%"}, "refractive index": {"bar": "missed, with an error in a change of 4.1% among films, against a bar of 3.5% and 19% for predicting no change", "least_change_taken_as_resolved": "7%"}, "dielectric constant κ": {"bar": "missed, with an error in a change of 37% (45% among films), against a bar of 15% and 90% for predicting no change", "least_change_taken_as_resolved": "57%"}, "Tauc gap": {"bar": "missed, with an error in a change of 23%, against a bar of 9% and 39% for predicting no change", "least_change_taken_as_resolved": "26%"}, "mean bond length": {"bar": "missed, with an error in a change of 2.7% among films, against a bar of 2% and 22% for predicting no change", "least_change_taken_as_resolved": "4%"}, "mean coordination number": {"bar": "missed, with an error in a change of 13% (15% among films), against a bar of 10% and 69% for predicting no change", "least_change_taken_as_resolved": "17%"}}}, "atoms_in_the_cell": {"N": 17, "O": 44, "Si": 22, "Y": 9, "Zr": 6}, "density_g_per_cm3": 3.859, "youngs_modulus_gpa": 115.338, "mean_coordination": 4.811, "mean_bond_length_angstrom": 1.962, "formation_energy_ev_per_atom": -2.732, "bulk_modulus_gpa": 94.617, "shear_modulus_gpa": 44.469, "failures": [], "structure_from_the_learned_potential": {"cubic_cell_side_angstrom": 10.795, "positions_angstrom": {"N": [[7.384, 10.51, 2.277], [7.54, 7.827, 1.161], [1.562, 1.397, 2.308], [3.106, 3.533, 3.288], [2.579, 9.576, 1.818], [10.716, 7.605, 8.508], [8.737, 5.827, 8.048], [7.035, 5.029, 0.661], [6.897, 3.267, 9.277], [0.492, 1.923, 10.579], [9.752, 1.515, 8.25], [0.615, 3.366, 4.239], [7.982, 10.72, 6.987], [0.365, 8.249, 2.674], [0.384, 4.815, 9.526], [0.772, 3.976, 1.473], [2.148, 6.175, 3.277]], "O": [[1.266, 7.848, 5.652], [9.177, 3.52, 10.667], [2.851, 7.786, 7.968], [6.409, 6.293, 6.466], [5.199, 8.639, 3.313], [7.18, 2.36, 1.245], [7.729, 8.146, 7.557], [0.989, 10.441, 9.051], [10.065, 0.899, 5.315], [4.434, 7.532, 0.312], [10.441, 9.655, 6.992], [9.043, 9.228, 4.955], [5.733, 3.074, 3.974], [6.157, 6.496, 9.089], [4.358, 0.81, 2.474], [1.479, 2.293, 8.14], [4.334, 3.648, 7.885], [4.39, 5.205, 1.765], [9.296, 9.856, 9.321], [4.915, 1.389, 8.726], [9.596, 1.506, 1.935], [4.583, 3.39, 10.52], [9.193, 5.988, 2.241], [4.583, 5.511, 4.378], [7.214, 0.421, 9.537], [7.594, 6.979, 4.011], [2.41, 1.789, 5.743], [0.003, 10.295, 0.971], [1.247, 8.017, 0.153], [9.469, 6.408, 10.694], [6.267, 9.119, 5.586], [5.638, 9.734, 8.026], [2.755, 10.467, 4.19], [2.689, 10.015, 6.664], [8.097, 4.3, 3.918], [7.783, 1.686, 3.833], [4.785, 10.182, 10.376], [10.62, 4.103, 6.621], [9.93, 6.087, 4.723], [2.442, 4.729, 6.397], [4.686, 0.902, 5.603], [3.685, 7.947, 5.368], [7.266, 3.088, 6.12], [3.232, 5.545, 9.603]], "Si": [[0.496, 1.296, 9.013], [2.616, 8.351, 6.529], [5.245, 2.949, 9.073], [2.827, 0.262, 2.597], [0.217, 1.095, 1.254], [8.641, 5.779, 3.766], [8.553, 0.326, 8.59], [1.504, 3.102, 2.782], [1.025, 9.092, 1.356], [10.048, 6.168, 9.159], [5.649, 0.06, 9.211], [7.56, 3.549, 0.034], [9.366, 10.432, 5.978], [10.639, 9.271, 8.619], [6.865, 9.436, 7.029], [8.107, 6.319, 0.89], [8.018, 1.254, 2.225], [0.038, 3.604, 10.771], [7.253, 3.072, 4.532], [7.183, 6.572, 7.877], [3.169, 0.372, 5.644], [3.536, 5.184, 3.14]], "Y": [[8.816, 8.783, 2.712], [0.58, 6.214, 1.391], [8.593, 3.558, 7.776], [9.747, 7.529, 6.417], [5.916, 10.699, 4.046], [3.106, 8.635, 9.888], [4.892, 2.939, 1.874], [5.785, 9.041, 1.234], [4.219, 3.339, 5.605]], "Zr": [[5.628, 7.234, 4.806], [0.455, 2.296, 6.077], [2.286, 4.385, 8.402], [5.021, 5.725, 10.589], [0.965, 5.124, 5.042], [2.213, 8.197, 3.677]]}}, "structure_relaxed_by_dft": {"cubic_cell_side_angstrom": 10.775, "positions_angstrom": {"N": [[7.343, 10.478, 2.259], [7.482, 7.8, 1.186], [1.531, 1.402, 2.34], [3.104, 3.517, 3.279], [2.582, 9.595, 1.771], [10.712, 7.584, 8.477], [8.704, 5.836, 8.032], [7.018, 5.005, 0.659], [6.883, 3.249, 9.241], [0.5, 1.919, 10.573], [9.77, 1.499, 8.231], [0.614, 3.422, 4.258], [7.992, 10.704, 6.946], [0.409, 8.227, 2.706], [0.352, 4.814, 9.522], [0.741, 3.974, 1.491], [2.168, 6.166, 3.263]], "O": [[1.264, 7.739, 5.646], [9.15, 3.493, 10.597], [2.834, 7.712, 7.982], [6.367, 6.265, 6.458], [5.027, 8.596, 3.296], [7.16, 2.344, 1.235], [7.695, 8.137, 7.519], [1.013, 10.414, 9.05], [10.103, 0.907, 5.292], [4.364, 7.527, 0.288], [10.445, 9.636, 6.97], [9.064, 9.215, 4.92], [5.74, 2.997, 4.041], [6.129, 6.504, 9.079], [4.338, 0.834, 2.464], [1.504, 2.305, 8.146], [4.313, 3.652, 7.874], [4.405, 5.2, 1.767], [9.288, 9.834, 9.3], [4.886, 1.388, 8.703], [9.564, 1.531, 1.922], [4.613, 3.37, 10.523], [9.173, 6.002, 2.234], [4.597, 5.467, 4.366], [7.202, 0.413, 9.493], [7.569, 6.97, 4.016], [2.379, 1.76, 5.741], [10.745, 10.276, 1.01], [1.212, 8.027, 0.149], [9.426, 6.417, 10.67], [6.273, 9.107, 5.515], [5.621, 9.733, 7.96], [2.767, 10.442, 4.182], [2.644, 9.945, 6.658], [8.041, 4.286, 3.824], [7.797, 1.662, 3.821], [4.779, 10.156, 10.334], [10.742, 4.194, 6.695], [9.879, 6.038, 4.737], [2.506, 4.776, 6.354], [4.667, 0.867, 5.643], [3.684, 7.897, 5.393], [7.454, 3.086, 6.111], [3.184, 5.456, 9.637]], "Si": [[0.522, 1.293, 9.008], [2.59, 8.274, 6.537], [5.226, 2.943, 9.054], [2.807, 0.28, 2.591], [0.208, 1.099, 1.268], [8.61, 5.764, 3.753], [8.551, 0.325, 8.555], [1.487, 3.112, 2.8], [1.017, 9.084, 1.379], [10.018, 6.171, 9.144], [5.637, 0.058, 9.164], [7.532, 3.53, 0.024], [9.382, 10.424, 5.945], [10.634, 9.248, 8.599], [6.857, 9.434, 6.968], [8.072, 6.304, 0.886], [7.997, 1.237, 2.213], [0.03, 3.602, 10.761], [7.287, 3.047, 4.534], [7.153, 6.568, 7.861], [3.146, 0.341, 5.663], [3.535, 5.164, 3.133]], "Y": [[8.811, 8.774, 2.681], [0.577, 6.216, 1.395], [8.635, 3.568, 7.839], [9.712, 7.523, 6.389], [5.857, 10.702, 4.025], [3.058, 8.682, 9.862], [4.919, 2.946, 1.887], [5.727, 9.01, 1.232], [4.188, 3.332, 5.6]], "Zr": [[5.609, 7.2, 4.792], [0.461, 2.346, 6.056], [2.231, 4.402, 8.346], [4.983, 5.72, 10.57], [0.998, 5.204, 5.051], [2.319, 8.198, 3.639]]}}, "run_times": ["melt and quench on the learned potential PET-MAD-S 1.6 (with VASP's single points, to correct its pressure), 6 runs (98 to 103 atoms): 4,229 to 4,882 s each on 4 vCPUs (AMD EPYC).", "r²SCAN+rVV10 relaxation in VASP, 6 runs (98 to 103 atoms): 318 to 752 s each on 16 vCPUs (AMD EPYC, Intel Xeon).", "r²SCAN response to a field in VASP, 4 runs (98 to 103 atoms): 1,193 to 1,836 s each on 16 vCPUs (AMD EPYC).", "r²SCAN+rVV10 force constants in VASP, 4 runs (98 to 103 atoms): 366 to 775 s each on 16 vCPUs (AMD EPYC, Intel Xeon).", "r²SCAN+rVV10 elastic constants in VASP, 6 runs (98 to 103 atoms): 511 to 895 s each on 16 vCPUs (AMD EPYC, Intel Xeon).", "HSE06 levels in VASP, 4 runs (98 to 103 atoms): 114 to 324 s each on 16 vCPUs (AMD EPYC, Intel Xeon).", "r²SCAN optical spectrum in VASP, 4 runs (98 to 103 atoms): 349 to 440 s each on 16 vCPUs (AMD EPYC, Intel Xeon)."]}